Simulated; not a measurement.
{"formula": "YVN2", "space_group": "P6_3/mmc", "property": "refractive index and optical absorption", "method": {"name": "r²SCAN by independent particles, moved to HSE06's gap, without excitons, local fields, phonons or spin–orbit coupling", "program": "dft", "known_error": "We have no test on magnets, and in our tests on 54 other crystals with direct gaps over 1.2 eV, it missed the refractive index measured below the gap by 3% on average."}, "notes": ["In a magnet one shift for all transitions is crude, and those within an ion's own shell, which colour many such crystals, are missing. Its magnetic order, with its orbitals, has less symmetry than the given structure, and so adds to any difference between polarisations. Domains, or warmth, would average that part out.", "HSE06 can open a false gap in a magnetic chalcogenide, pnictide or intermetallic compound of V, Cr, Fe, Co or Ni that is really a metal, or make a real gap far too wide: in one of our tests three times the measured one.", "The onsets share the error of HSE06's gap. In our tests on 44 magnetic insulators of 3d metals, HSE06 missed the measured gap, mostly an edge of absorption, by 0.7 eV on average, and was usually too wide.", "The remaining notes are on the crystal's structure and ground state.", "A non-collinear magnetic order, of which none was calculated, may be lower.", "r²SCAN can choose the wrong magnetic order, or give one to a crystal that really has none."], "caution": "Some of these results are doubtful; see the notes after them.", "structure": {"cell": {"a": 3.114, "c": 10.699}, "sites": [["Y", "2a", 0, 0, 0], ["V", "2c", "1/3", "2/3", 0.25], ["N", "4f", "1/3", "2/3", 0.6378]], "relaxed_in": "r²SCAN", "starting_structure": "a guess, made by putting other elements into a structure that a learned potential had relaxed, and scaling its cell"}, "values": {"refractive_index_at_long_wavelengths": 4.42, "electronic_permittivity": 19.5, "refractive_index_at_589_nm": 4.11, "refractive_index_at_589_nm_by_polarisation": {"across c": 4.05, "along c": 4.46}, "birefringence_at_long_wavelengths": 0.982, "birefringence_at_589_nm": 0.662, "abbe_number": null, "onset_of_direct_absorption_at_1_per_μm_eV": 0.87, "onset_above_band_gap_eV": 0.0, "onset_of_direct_absorption_at_10_per_μm_eV": 1.01, "direct_absorption_at_589_nm_per_μm": 47, "efficiency_of_an_ideal_solar_cell_0.5_μm_thick_by_direct_absorption_percent": 28.1}, "ground_state": {"method": "r²SCAN", "program": "dft", "energy_above_hull_meV_per_atom": 282, "magnetic_order": "antiferromagnetic"}, "notes_on_the_results": {"notes": ["Every transition is moved up by 0.31 eV, which makes the least direct gap 0.87 eV, as in HSE06. That is also its band gap.", "The transition across r²SCAN's least direct gap is weak: its Kane energy 2|p|²/m is 0.21 eV, as a mean over polarisations (0.31 across c and 0.00 along c). The first transition at that point whose mean Kane energy is 1 eV or more lies 2.16 eV higher.", "Some polarisation reaches 1 per μm at 0.87 eV, and at 1.11 eV all of them do, a spread of 0.24 eV. By axis, it is first reached at 0.87 eV across c and 1.11 eV along c.", "Up to 8 eV, the mean ε₂, smoothed by 0.1 eV, has peaks of 19 at 2.3 eV and 11 at 5.0 eV.", "Light of 589 nm lies above the direct gap, so the index there is the real part of a complex one, which we haven't tested and which can change fast with the wavelength. The mean index doesn't rise from 656 nm to 486, where it is 4.50 and 3.45, so it has no Abbe number.", "Sunlight (AM1.5G) offers 52.1 mA/cm² above the band gap of 0.87 eV, of which a film 500 nm thick on a mirror, with no reflection at its front, absorbs 52.1. With only the radiative loss of a perfect absorber with that gap, a film's efficiency would be 28.1%.", "The order of its spins splits polarisations that the given structure makes alike, so the spread of the onsets is unsure, and the birefringence may owe something to that order.", "The remaining notes are on the crystal's structure and ground state.", "Calculated moments can open a gap as narrow as this crystal's in one that is really a metal, as r²SCAN's do in TaSe₂, though a real gap may also be wider."]}, "run_times": {"this_property": ["HSE06 single point with band energies, 4 runs (32 atoms, 24 k-points, spin-polarised): from 1.8 min (bands at 4 k-points) to 2.6 min (bands at 6 k-points) on 16 vCPUs (AMD EPYC), summing to 8.7 min.", "PBEsol+U single point, 2 runs (32 atoms, 8 k-points, spin-polarised): 14 to 15 s each on 4 vCPUs (AMD EPYC).", "PBEsol+U search for the lowest filling of the orbitals (32 atoms, 8 k-points, spin-polarised, light settings): 95 s on 4 vCPUs (AMD EPYC).", "HSE06 single point (32 atoms, 24 k-points, spin-polarised): 66 s on 16 vCPUs (AMD EPYC).", "r²SCAN single point with independent-particle optics (32 atoms, 320 k-points, 300 bands, k·p interpolation between the k-points, spin-polarised): 5.4 min on 16 vCPUs (AMD EPYC).", "r²SCAN single point with independent-particle optics (32 atoms, 320 k-points, 1 k-point for the optics, 120 empty bands, spin-polarised): 80 s on 16 vCPUs (AMD EPYC).", "Together these used 4.5 vCPU-hours."]}}